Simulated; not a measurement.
{"formula": "CaMoF5", "space_group": "P2_1/c", "property": "Bader charges", "method": {"name": "r²SCAN+U (U = 2.7 eV on Mo), with Bader's analysis of the density", "program": "our DFT code", "known_error": "In our tests on over 100 crystals, our DFT code's and VASP's mean charges of an element differed by 0.01 e in the median, and by about 0.3 e at most, in perchlorates, where our DFT code's match a calculation with all the electrons."}, "notes": ["A Bader charge is not an oxidation state: in a salt it's usually smaller, and in an alloy it also counts how the atoms share the space.", "Our own script averages the atoms' charges, and gives any maximum of the density on a bond between two like atoms of a non-metal or metalloid to those atoms.", "The remaining notes are on the crystal's structure and ground state.", "The gap in r²SCAN+U may be too narrow, but a U on Mo or W can also open a gap in a crystal that is really a metal.", "r²SCAN+U can choose the wrong magnetic order, or give one to a crystal that really has none."], "caution": "The crystal's structure or ground state is in some doubt; see the notes after the results.", "structure": {"cell": {"a": 5.531, "b": 10.665, "c": 7.755, "beta": 109.42}, "sites": [["Ca", "4e", 0.0313, 0.0172, 0.2538], ["Mo", "4e", 0.3914, 0.2452, 0.6015], ["F", "4e", 0.0907, 0.1167, 0.5547], ["F", "4e", 0.1436, 0.1058, -0.0009], ["F", "4e", 0.3019, 0.6413, 0.3561], ["F", "4e", 0.3636, 0.1803, 0.343], ["F", "4e", 0.3776, 0.5974, 0.7959]], "relaxed_in": "r²SCAN+U (U = 2.7 eV on Mo)", "starting_structure": "a calculated one from the Alexandria database"}, "values": {"mean_charges_e": {"Ca": 1.71, "Mo": 2.19, "F": -0.78}, "mean_basin_volumes_Å3": {"Ca": 12.0, "Mo": 13.2, "F": 16.4}}, "ground_state": {"method": "r²SCAN+U", "program": "our DFT code", "energy_above_hull_meV_per_atom": 37, "magnetic_order": "ferromagnetic", "kind_of_order_is_decided_in_this_method": false}, "notes_on_the_results": {"notes": ["The remaining notes are on the crystal's structure and ground state.", "Another structure of this formula, one from the Materials Project in space group C2/c, lies 5 meV per atom below the crystal.", "The magnetic order is undecided, since the lowest states are too close to rank with confidence.", "The gap depends on the order: in r²SCAN+U and on the same k-points, another state, with opposed spins and no net moment, has a gap that is 0.09 eV wider."]}, "run_times": {"this_property": ["Our DFT code, r²SCAN+U single point with Bader charges (28 atoms, 96 k-points, spin-polarised): 77 s on 16 vCPUs (AMD EPYC)."]}}